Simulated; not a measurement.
{"formula": "Ho2Zn(SO4)2(TeO3)2", "space_group": "P-1", "property": "dielectric response", "method": {"name": "r²SCAN perturbation theory, at 0 K", "program": "our DFT code", "known_error": "In our tests against measurements, in r²SCAN, electronic permittivities of main-group and closed-shell compounds were typically 4% too high (65 crystals), and static ones under 20 were 4% off (85, mostly measured at room temperature); in oxides with 4f in the core, three electronic ones were within 7% and four static ones under 30 were 1 to 22% off."}, "notes": ["The indices and the reflectance, at normal incidence, hold well below the gap and above the vibrations, and the polarisability is by Clausius and Mossotti's relation. A single permittivity is a mean over directions, and the single index and the reflectance follow from the mean electronic permittivity. The principal indices are listed lowest first, and the birefringence is their spread.", "Tensors have x along a and y in the plane of a and b, and a Born tensor is that of the atom at its site's listed position, with a row for each direction of the field. An element's sites are numbered in the structure's order.", "The listed frequencies are harmonic, at Γ and transverse, with each degenerate set given once. Stability away from Γ wasn't calculated.", "The values leave out spin–orbit coupling.", "The remaining notes are on the crystal's structure and ground state.", "Ho is calculated as trivalent, with its 4f electrons held in the core, so their moment and levels are left out. Its PAW file is pslibrary's, regenerated with an added f projector that was set by agreement with VASP.", "The gap in r²SCAN is usually too narrow, but the 4f levels that are left out, above all Pr's and Tb's, can really lie inside a wide gap, and make the real one narrower still.", "The ground state's values with spin–orbit coupling are our DFT code's without it, plus the changes that VASP finds in r²SCAN, since our DFT code can't add it with our PAW files that hold 4f electrons in the core."], "structure": {"cell": {"a": 5.232, "b": 7.776, "c": 8.055, "alpha": 64.27, "beta": 73.24, "gamma": 85.44}, "sites": [["Ho", "2i", 0.0775, 0.2518, 0.5177], ["Zn", "1a", 0, 0, 0], ["Te", "2i", 0.4847, 0.7255, 0.1625], ["S", "2i", 0.2408, 0.7538, 0.7483], ["O", "2i", 0.1092, 0.5913, 0.751], ["O", "2i", 0.1336, 0.77, 0.9304], ["O", "2i", 0.1785, 0.9249, 0.5865], ["O", "2i", 0.2479, 0.5593, 0.3958], ["O", "2i", 0.2487, 0.923, 0.1686], ["O", "2i", 0.2783, 0.1943, 0.7459], ["O", "2i", 0.4686, 0.2672, 0.2871]], "relaxed_in": "r²SCAN", "starting_structure": "a calculated one from the Materials Project"}, "values": {"static_permittivity": 9.23, "electronic_permittivity": 3.31, "ionic_permittivity": 5.92, "refractive_index": 1.82, "principal_refractive_indices": [1.76, 1.833, 1.864], "birefringence": 0.104, "reflectance_below_the_gap": 0.084, "electronic_polarisability_Å3_per_formula_unit": 29.3, "static_permittivity_tensor": [[10.5, 0.68, -0.54], [0.68, 8.08, -0.47], [-0.54, -0.47, 9.12]], "electronic_permittivity_tensor": [[3.47, 0.02, 0.01], [0.02, 3.2, -0.13], [0.01, -0.13, 3.26]], "born_charges_e": [{"site": "Ho", "mean": 4.1, "tensor": [[4.43, -0.1, 0.11], [0.18, 3.83, 0.29], [-0.05, -0.07, 4.05]]}, {"site": "Zn", "mean": 2.44, "tensor": [[2.71, 0.04, -0.22], [-0.28, 2.28, -0.4], [-0.08, 0.2, 2.32]]}, {"site": "Te", "mean": 3.43, "tensor": [[4.01, 0.14, -0.04], [0.15, 3.09, -0.69], [0.16, -0.72, 3.19]]}, {"site": "S", "mean": 3.82, "tensor": [[3.67, -0.01, 0.35], [-0.3, 3.91, 0.55], [-0.04, 0.59, 3.88]]}, {"site": "O1", "mean": -1.61, "tensor": [[-1.63, -0.33, -0.42], [-0.42, -1.96, -0.08], [-0.35, -0.1, -1.23]]}, {"site": "O2", "mean": -1.74, "tensor": [[-1.27, 0.04, -0.15], [0.13, -1.73, -0.96], [-0.05, -0.94, -2.21]]}, {"site": "O3", "mean": -1.72, "tensor": [[-1.4, 0.16, -0.64], [0.25, -2.06, 0.42], [-0.57, 0.38, -1.71]]}, {"site": "O4", "mean": -1.94, "tensor": [[-1.66, 0.07, 0.87], [-0.39, -1.97, 0.86], [0.89, 0.47, -2.19]]}, {"site": "O5", "mean": -1.85, "tensor": [[-2.07, 0.61, 0.36], [0.45, -1.71, 0.21], [-0.09, 0.64, -1.78]]}, {"site": "O6", "mean": -2.0, "tensor": [[-2.91, -1.04, -0.91], [-0.5, -1.26, -0.1], [-0.46, -0.1, -1.81]]}, {"site": "O7", "mean": -1.71, "tensor": [[-2.53, 0.45, 0.58], [0.58, -1.27, -0.3], [0.59, -0.24, -1.35]]}], "infrared_active_frequencies_cm-1": [96, 102, 121, 131, 147, 165, 171, 180, 193, 195, 207, 228, 248, 254, 291, 365, 409, 427, 477, 485, 585, 597, 633, 660, 703, 770, 998, 1064, 1132, 1165], "permittivity_that_each_adds": [0.12, 0.07, 0.22, 0.31, 0.53, 0.72, 0.2, 0.33, 0.57, 0.23, 0.38, 0.32, 0.2, 0.18, 0.32, 0.06, 0.04, 0.07, 0.18, 0.01, 0.03, 0.05, 0.23, 0.05, 0.14, 0.06, 0.02, 0.07, 0.1, 0.1], "other_optical_frequencies_cm-1": [69, 88, 101, 117, 134, 143, 156, 167, 169, 188, 198, 218, 223, 266, 316, 364, 420, 434, 460, 486, 594, 601, 647, 660, 716, 784, 1011, 1096, 1135, 1153], "highest_polar_longitudinal_frequency_cm-1": 1229}, "ground_state": {"method": "r²SCAN", "program": "our DFT code", "energy_above_hull_meV_per_atom": 0, "magnetic_order_without_4f_moments": "none"}, "notes_on_the_results": {"notes": ["Of the 5.92 that the ions add to the mean permittivity, 0.72 comes from the vibration at 165 cm⁻¹ (kinetic energy 61% O, 19% Ho and 11% S), 0.57 from that at 193 cm⁻¹ (64% O, 17% Zn and 15% Ho) and 0.53 from that at 147 cm⁻¹ (42% O, 24% Zn, 19% Te and 15% Ho). The lowest vibration that adds 0.1 or more is at 96 cm⁻¹ (48% O, 17% Te, 15% Zn and 13% S), and adds 0.12. The polar vibrations' mean frequency, weighted by what each adds and taken over inverse squares, is 186 cm⁻¹.", "The lowest optical vibration's kinetic energy is 47% O and 36% Ho, and the highest one's 55% O and 45% S.", "The structure's symmetry forbids piezoelectricity."]}, "run_times": {"this_property": ["Our DFT code, r²SCAN DFPT Γ-point phonons, permittivity and Born charges with their ground state (21 atoms, 45 k-points): 18 min on 16 vCPUs (Intel Xeon)."]}}